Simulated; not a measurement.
{"formula": "NbS3", "space_group": "P-1", "property": "point defect", "of": {"defect": "Cl on S's site", "site": ["S", "2i", 0.0352, 0.133, 0.837]}, "method": {"name": "r²SCAN+rVV10 supercell at one k-point, searched from several starting structures in PBEsol, corrected for its size, and set against HSE06's band edges", "program": "VASP 6.6.1, with our DFT code for the band edges and the permittivity, and pydefect 0.10.1 for the correction", "known_error": "Twenty donors' levels were 0.15 eV from measured ones on average, but the seven deeper than 0.1 eV were 0.4 off and the worst 1.4; formation energies were 0.5 eV off for Schottky and Frenkel pairs, nearly all in halides, and a like calculation of neutral oxygen vacancies was 0.8 eV off."}, "notes": ["Only the nearest neighbours are listed, so longer bonds may be left out."], "caution": "Some of these results are doubtful; see the notes after them.", "values": {"host_band_gap_eV": 1.09, "stable_charges": [1, -1], "transition_levels": [{"charges": "+1/-1", "above_valence_band_eV": 0.58, "below_conduction_band_eV": 0.51}], "formation_energy_with_fermi_level_at_valence_band_top_eV": {"+1": 0.62, "-1": 1.78}, "formation_energy_with_fermi_level_in_mid_gap_eV": 1.16, "growth_for_these_energies": {"favours_the_defect": "most", "chemical_potentials_from_elements_at_0_K_eV": {"Cl": -1.37, "S": -0.13}, "in_equilibrium_with": ["solid NbS₂ from the Materials Project", "solid NbS₂Cl₂ from the Materials Project"]}}, "structure": {"cell": {"a": 4.995, "b": 6.755, "c": 9.184, "alpha": 90.07, "beta": 97.19, "gamma": 90.02}, "sites": [["Nb", "2i", 0.2137, 0.0973, 0.3447], ["Nb", "2i", 0.2166, 0.6492, 0.3537], ["S", "2i", 0.0244, 0.6229, 0.8127], ["S", "2i", 0.0352, 0.133, 0.837], ["S", "2i", 0.26, 0.3661, 0.544], ["S", "2i", 0.2651, 0.8856, 0.5633], ["S", "2i", 0.3661, 0.8678, 0.1564], ["S", "2i", 0.3779, 0.3764, 0.1857]], "relaxed_in": "r²SCAN+rVV10", "starting_structure": "a calculated one from the Materials Project"}, "ground_state": {"method": "r²SCAN+rVV10", "program": "our DFT code", "energy_above_hull_meV_per_atom": 21, "magnetic_order": "none"}, "notes_on_the_results": {"notes": ["Charges from +1 to −1 were calculated, in a supercell of 64 atoms whose images lie 11.4 Å apart. There, at one mean-value k-point, away from Γ, VASP relaxed eleven defect structures with PBEsol, and then, with r²SCAN+rVV10, the best at each charge that the defect held. A relaxation stops, often at its first step in the second functional, once it is predicted to gain under 4 meV more in the first or 8 meV in the second, and that gain is counted. One that runs out of steps may have up to 50 meV left. The size correction (after Kumagai and Oba) uses a static permittivity of 6.5 to 13.2 by axis. Of three sites it is on the one that is lowest at a charge of +1, by 0.17 and 0.70 eV in PBEsol. Its other charges were started only there, and on another site its levels may differ. Of the six sites that S has, only three were calculated.", "Aligned by the mean electrostatic potential, HSE06's valence-band top lies 0.36 eV below r²SCAN+rVV10's, and its conduction-band bottom 0.28 eV above r²SCAN+rVV10's, whose gap is 0.45 eV with the supercell's settings. Unless it is said below, a deep level stays put while those edges move, so its depth changes by that edge's shift.", "The level (+1/−1) takes more than one electron at once (negative U), and there the charge 0 lies 0.39 eV higher by a hydrogen-like estimate.", "At a charge of +1, it has 2 Nb at 2.58 to 2.61 Å and 2 S at 2.71 to 2.82 Å, where S had 1 S at 2.01 Å and 2 Nb at 2.50 Å, and lies 0.4 Å off the site. At a charge of −1, it has 2 Nb at 2.58 Å and 2 S at 2.76 Å, where S had 1 S at 2.01 Å and 2 Nb at 2.50 Å, and lies 0.3 Å off the site.", "Cl₂ is taken as no richer than at 1000 K and 1 bar, and all else is at 0 K. The supercell's shape and volume were held, and the strain around this Cl reaches its images, so the formation energies may be too high or too low.", "The remaining notes are on the crystal's structure and ground state.", "The crystal lies 21 meV per atom above another structure of this formula, one from the Materials Project in space group P2_1/m.", "In r²SCAN+rVV10, a gap as narrow as this crystal's is often half the real one, or less."]}, "run_times": {"this_property": ["Our DFT code, r²SCAN single point, 2 runs (16 atoms): 10 s (36 k-points) and 17 s (128 k-points) on 4 vCPUs.", "Our DFT code, r²SCAN single point with band energies, 2 runs (16 atoms, 84 k-points): 8 s (bands at 76 k-points) and 23 s (bands at 230 k-points) on 16 vCPUs.", "Our DFT code, r²SCAN single point with band energies, 3 runs (16 atoms): from 12 s (84 k-points, bands at 30 k-points) to 19 s (84 k-points, bands at 15 k-points) on 4 vCPUs, summing to 49 s.", "Our DFT code, HSE06 single point with band energies (16 atoms, 64 k-points, bands at 5 k-points): 87 s on 32 vCPUs (AMD EPYC).", "Our DFT code, r²SCAN DFPT Γ-point phonons, permittivity and Born charges with their ground state (16 atoms, 128 k-points, further k-points of its own for the field's response): 3.3 min on 16 vCPUs (AMD EPYC).", "pydefect, finite-size charge corrections, 11 runs: 2 to 3 s each on 4 vCPUs, summing to 24 s.", "Its runs, timed or not, include those on the perfect crystal, and any on an element, but not those behind its hull of competing phases."]}}